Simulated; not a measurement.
{"fragment": "Hf(cyclo[CCHCHCHCH])", "formula": "HfC5H4", "face": "HfN(100)", "about": "Part of a network of reactions for the thermal atomic layer deposition of HfN on itself. The slab was cut from the crystal at rev-vdW-DF2's lattice (a = 4.529 Å), and is 6.9 Å thick, with its lowest 50% of atoms held and Hf and N outermost. In rev-vdW-DF2 it had the lowest surface energy of 6 endings with the film's own formula, of 6 low-index faces that aren't polar, each in its smallest cell. In rev-vdW-DF2's tests of this slab with Cl, CO and an adatom, a finer k-mesh than the energies' moved an energy of adsorption by up to 0.02 eV (1.1%), a wider cell (where the site was the same) by 0.01 eV (0.6%), and more held layers by 0.07 eV (3.0%), where the percentages are of those energies' mean size. Its low work function can bring the program's warning of density in the vacuum, but 7.5 Å more vacuum moved the energies of NH₃, NH₂ and Br by at most 0.001 eV (0.1% of their binding). Vibrations are taken on a rigid slab, so by the reduced mass the stretch of a bond to one of its N, other than H's, can be a quarter or more too low.", "method": "Plane-wave PAW DFT. rev-vdW-DF2 made the structures and vibrations, from starts that learned potentials proposed, and r²SCAN+rVV10, optB88-vdW and RPBE are single points on those structures. optB88-vdW is close kin to rev-vdW-DF2, so their agreement shows little, and RPBE has no dispersion, so it binds large fragments too weakly. A star marks what is adsorbed. Each fragment is alone in its cell on a clean face, where a film that grows is crowded and rough. Energies are electronic, with no zero-point energy unless they say so. The slab is Hf40N40, with its lowest 40 atoms held, in a cell of 1.03 nm² by 25 Å, with a dipole correction. Its k-mesh is 2×2 shifted for structures and 3×3 for energies, which are extrapolated from a Gaussian smearing of 0.2 eV. Each energy had a search for lower electronic states. rev-vdW-DF2's also tested for a magnet, and the other methods have spin only where it found one. Free molecules and solids were relaxed in rev-vdW-DF2 too, in cells and meshes of their own, and each method has one cutoff for them and the slab. Atoms count as bonded within 1.22 times the sum of their covalent radii plus 0.1 Å, and hollows of different stacking aren't told apart. Wavenumbers are with the slab held still, so by the reduced mass the stretch of a bond to one of its atoms is too low, by up to about half where that atom is much the lighter.", "search": "The learned potential PET-MAD relaxed 112 starts, which were made by docking it at random sites. It then tried 96 changes to the lowest. Another learned potential relaxed 144 more starts. DFT relaxed 2 of the proposed structures.", "known_errors": ["Against 9 binding energies of H, O and small molecules on Ru, Rh and Ir, derived from measurements, the mean absolute error was 0.33 eV (29% of the mean size) in rev-vdW-DF2, 0.49 (43%) in r²SCAN+rVV10, 0.33 (29%) in optB88-vdW and 0.29 (25%) in RPBE. In rev-vdW-DF2, all of them were too strong. RPBE's error is mostly that of NH₃ and two alkanes, which it binds too weakly or not at all. In rev-vdW-DF2, 7 differences between them of over 0.2 eV (0.61 on average) were 25% off, and 100% had the right sign. So rev-vdW-DF2 missed our pass mark (0.2 eV and 25%, with differences under 50% off and 85% right in sign). Trends between faces are barely tested. No measured case had a halogen, a precursor or a large ligand, or was on Mo or a compound.", "In all 26 whole reactions that were checked against tabulated enthalpies (of metal halides, carbonyls and RuO₄), all four methods put the way from the gaseous precursor to the film too far uphill, by a mean 1.6 to 1.9 eV a molecule (47% to 57% of the mean size). Their spread doesn't show this error, and how it's shared among the steps is unknown.", "A random 75 early fragments were searched again, about three times as hard and from another seed. In rev-vdW-DF2 that found a state over 0.1 eV lower (3% of a mean formation energy) in 6 of them, by at most 0.8 eV. The larger ones among them had had about 50 to 65 starts on PET-MAD, where later ones have 112."], "formation_energy_eV": {"reaction": "Hf(solid) + 5 CH4(g) → Hf(cyclo[CCHCHCHCH])* + 8 H2(g)", "rev-vdW-DF2": 5.54, "r²SCAN+rVV10": 5.89, "optB88-vdW": 5.34, "RPBE": 6.85, "range": "1.51 eV, 26% of their mean size (0.55 eV without RPBE)", "signs": "agree"}, "in_rev-vdW-DF2": {"bonded": "Hf to 4 Hf and 1 N; C to 1 Hf", "bonds_to_the_slab_Å": {"Hf1–N(s)": [2.11], "Hf1–Hf(s)": [3.11, 3.16, 3.16, 3.18], "C2–Hf(s)": [2.28]}, "own_bonds_Å": {"Hf1–C2": 2.33, "Hf1–C3": 2.44, "C2–C3": 1.45, "Hf1–C5": 2.6, "C3–C5": 1.42, "Hf1–C7": 2.6, "C5–C7": 1.42, "Hf1–C9": 2.44, "C2–C9": 1.45, "C7–C9": 1.42}, "bader_charge_e": -0.24, "bader_charges_e": {"Hf1": 0.97, "C2": -0.6, "C3": -0.18, "C5": -0.16, "C7": -0.16, "C9": -0.19}, "work_function_eV": {"clean": 2.87, "with_it": 3.35}, "d_band_centre_of_the_bonded_atoms_when_clean_eV": 1.44, "moment_of_the_cell_μB": 0.73, "largest_move_of_a_slab_atom_Å": 0.2, "wavenumbers_cm-1": "52 67 74 138 141 181 223 308 348 586 638 763 768 810 832 835 862 1002 1016 1042 1103 1141 1259 1319 1383 1397 3098 3103 3113 3125", "poses_and_their_eV_above_it_on_the_structures_mesh": [["Hf to 4 Hf and 1 N; C to 1 Hf", 0.0], ["Hf to 4 Hf and 1 N; C to 2 Hf; C to 1 Hf (×4)", 0.62]], "structure_Å": "Hf1 0.00 0.00 2.10; C2 -1.06 -2.07 2.33; C3 0.15 -2.21 3.12; H4 1.00 -2.83 2.85; C5 0.06 -1.40 4.28; H6 0.82 -1.30 5.05; C7 -1.20 -0.76 4.27; H8 -1.57 -0.08 5.04; C9 -1.89 -1.17 3.10; H10 -2.89 -0.84 2.82; Hf(s) -1.09 -2.17 0.05; Hf(s) 1.00 2.00 -0.06; Hf(s) -2.11 0.97 -0.04; Hf(s) 2.04 -1.11 -0.04; N(s) -0.04 -0.09 -0.01"}, "run_times": ["a search for a fragment's poses with the learned potential PET-MAD (90 atoms): 484 s on 16 vCPUs (AMD EPYC).", "relaxations with a learned potential, and not DFT (90 atoms): 22 s on one shared H100.", "rev-vdW-DF2 relaxation of a slab, 3 runs (80 to 90 atoms): 41 to 849 s each on 16 vCPUs (AMD EPYC, Intel Xeon).", "rev-vdW-DF2 single point on a slab, with a search for lower electronic states, 3 runs (80 to 90 atoms): 50 to 1,567 s each on 16 vCPUs (AMD EPYC, Intel Xeon).", "r²SCAN+rVV10 single point on a slab, with a search for lower electronic states, 2 runs (80 to 90 atoms): 185 to 1,842 s each on 16 vCPUs (AMD EPYC, Intel Xeon).", "optB88-vdW single point on a slab, with a search for lower electronic states, 2 runs (80 to 90 atoms): 68 to 599 s each on 16 vCPUs (AMD EPYC).", "RPBE single point on a slab, with a search for lower electronic states, 2 runs (80 to 90 atoms): 60 to 446 s each on 16 vCPUs (AMD EPYC).", "rev-vdW-DF2 force constants of an adsorbate by finite differences in the DFT code, 2 runs (90 atoms): 1,470 to 1,728 s each on 16 vCPUs (AMD EPYC)."]}